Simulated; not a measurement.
{"formula": "NaLaNiWO6", "space_group": "P2_1/m", "property": "band gap and magnetic moments under pressure", "method": {"name": "r²SCAN+U (U = 2.4 eV on Ni and 3 eV on W), from cells of slightly less and more volume with the shape and atoms relaxed, at 0 K", "program": "dft", "known_error": "In our tests of r²SCAN on nine mostly stiff crystals without moments, the gap's dE/d ln V was on average 1.0 eV from the measured one and its dE/dP 7 meV per GPa, though a soft crystal's error per GPa can be many times that, and those tests say nothing of a magnet's slopes."}, "notes": ["The slopes leave out spin–orbit coupling, which can change them.", "The remaining notes are on the crystal's structure and ground state.", "In our tests on oxides of divalent Mn or Ni, the gap in r²SCAN with a U was mostly too narrow, by up to 1.8 eV.", "With spin–orbit coupling a gap in r²SCAN+U is usually too narrow, so it needn't be nearer the real one than the gap without.", "r²SCAN+U can choose the wrong magnetic order, or give one to a crystal that really has none."], "caution": "Some of these results are doubtful; see the notes after them.", "values": {"gap_slope_with_pressure_meV_per_GPa": -10.1, "gap_slope_with_log_volume_eV": 1.49, "least_direct_gap_slope_with_log_volume_eV": null, "log_moment_slope_with_log_volume": 0.0, "hydrostatic_bulk_modulus_GPa": 147}, "structure": {"cell": {"a": 5.529, "b": 5.503, "c": 7.837, "beta": 90.24}, "sites": [["Na", "2e", 0.2344, 0.25, 0.5], ["La", "2e", 0.2513, 0.25, -0.0014], ["Ni", "2e", 0.7476, 0.25, 0.7471], ["W", "2e", 0.7503, 0.25, 0.2707], ["O", "2e", 0.6661, 0.25, 0.4933], ["O", "2e", 0.8235, 0.25, 0.0069], ["O", "4f", 0.0148, 0.5058, 0.7192], ["O", "4f", 0.4914, 0.51, 0.7998]], "relaxed_in": "r²SCAN+U (U = 2.4 eV on Ni and 3 eV on W)", "starting_structure": "a calculated one from the Open Quantum Materials Database"}, "ground_state": {"method": "r²SCAN+U", "program": "dft", "energy_above_hull_meV_per_atom": 0, "band_gap_eV": 3.65, "band_gap_with_spin_orbit_eV": 3.54, "magnetic_order": "antiferromagnetic"}, "notes_on_the_results": {"notes": ["With 2% less and more volume (steps of 0.02 in ln V), and the shape and atoms relaxed, in the same magnetic order, the pressure changes by +3.09 and −2.80 GPa, which is a bulk modulus of 147 GPa. Each 1% of volume changes a by 0.27%, b by 0.33% and c by 0.40%, and the angles too.", "The r²SCAN+U gap changes by −33 meV when squeezed and by +26 meV when stretched, so dE/d ln V is 1.49 eV and dE/dP is −10.1 meV per GPa.", "The least direct gap changes by −33 meV when squeezed and by +25 meV when stretched. Those make no single slope. The squeezed side alone gives a dE/d ln V of 1.65 eV and the stretched side 1.25, and neither counts as a result.", "The integral of the spin density's size, which is 0.20 μB per atom, changes by 0.00% when squeezed and by −0.01% when stretched, so d ln m/d ln V is 0.00.", "Its elastic constants didn't settle whether the structure is mechanically stable, and these results are for it with its symmetry kept.", "The remaining notes are on the crystal's structure and ground state.", "The ground state's band edges weren't searched for again with spin–orbit coupling, so its gap with that may be too wide."]}, "run_times": {"this_property": ["r²SCAN+U relaxation in a fixed cell, 7 runs (40 atoms, 80 k-points, spin-polarised): from 64 s (3 steps) to 1.9 min (6 steps) on 16 vCPUs (AMD EPYC), summing to 11 min.", "r²SCAN+U single point with band energies, 3 runs (40 atoms, 80 k-points, bands at 35 k-points, spin-polarised): 39 to 76 s each on 16 vCPUs (AMD EPYC), summing to 2.8 min.", "Together these used 3.6 vCPU-hours."]}}